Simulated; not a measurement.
{"formula": "Ti10Si3Sb3", "space_group": "P-62m", "property": "optical response and colour of a metal", "method": {"name": "r²SCAN", "program": "dft", "known_error": "In our tests on 21 metals, its reflectance near 633 nm missed the measured one by 4 percentage points in the median, but by 19 to 28 in copper, TiN and AuAl₂, and in an earlier test by 38 in VN."}, "notes": ["The spectrum is that of independent particles, without local fields or spin–orbit coupling. The free electrons' damping isn't calculated, but taken as 0.1 eV. The transitions between bands are smeared by 0.1 eV, and their lifetimes, which would smooth peaks and dips, are left out.", "A reflectance is a flat surface's at normal incidence, and the colour is that of its mirror reflection in daylight. They and ε are means over polarisations. The film is free-standing and has that mean ε, and the sunlight is AM1.5G. The sphere is far smaller than the wavelength, and a value for a range is a mean over photon energy.", "The lowest plasmon is taken as the first energy at which ε₁ rises through zero with an ε₂ under 2, or under 5 if that zero is sharp. The strongest peak of energy loss can lie far higher. Over 8 eV ε₁ often grazes zero, so the plasmon can be many eV wide, and another zero could have counted. Its energy hasn't been tested against measurement."], "values": {"unscreened_plasma_energy_of_free_electrons_eV": 2.18, "least_unscreened_plasma_energy_over_polarisations_eV": 1.45, "polarisation_of_plasmon_and_onset": "along c", "lowest_plasmon_eV": 18.18, "interband_onset_eV": null, "reflectance_percent": {"450 nm": 45, "550 nm": 53, "633 nm": 54, "650 nm": 54}, "permittivity_at_633_nm": {"ε1": 1.2, "ε2": 22}, "interband_ε2": {"0.5 eV": 63, "0.75 eV": 39, "1 eV": 32, "1.25 eV": 32, "1.5 eV": 30, "2 eV": 22, "3 eV": 9.6, "5 eV": 11}, "colour_CIELAB": {"L*": 78, "a*": 0, "b*": 8, "C*": 8}, "sunlight_absorbed_by_an_opaque_piece_percent": 45, "daylight_through_a_10_nm_film_percent": 25, "width_of_hyperbolic_range_eV": 0.0, "absorption_of_a_small_sphere_in_water_um2_per_um3": {"400 to 700 nm": 17, "700 to 1350 nm": 4.8}, "mean_interband_ε2_from_800_to_2500_nm": 36}, "structure": {"cell": {"a": 7.727, "c": 5.267}, "sites": [["Ti", "3f", 0.2545, 0, 0], ["Ti", "3g", 0.7622, 0, 0.5], ["Ti", "4h", "1/3", "2/3", 0.2361], ["Si", "3f", 0.6166, 0, 0], ["Sb", "3g", 0.3996, 0, 0.5]], "relaxed_in": "r²SCAN", "starting_structure": "a guess, made by putting other elements into a structure that a learned potential had relaxed, and scaling its cell"}, "ground_state": {"method": "r²SCAN", "program": "dft", "energy_above_hull_meV_per_atom": 90, "magnetic_order": "none"}, "notes_on_the_results": {"notes": ["The free electrons' plasma energy is 2.18 eV (1.5 across c and 3.2 along c). The plasmon is given for light polarised along c, where the crystal conducts best. That polarisation's ε₁ first rises through zero at 0.89 eV, but with an ε₂ of 33 that is too damped to count as a plasmon. The lowest zero that is sharp, or has little loss, is the plasmon at 18.18 eV.", "Up to 8 eV, the mean ε₂ of the transitions between bands has a local peak of 12 at 4.4 eV. For light polarised along c, the ε₂ of the transitions between bands is already over 1 at 0.3 eV, the lowest energy that is looked at, so no onset is given. A clear window, in which it stays under 1 just above the plasmon, is looked for only where the plasmon lies under 5 eV.", "At 633 nm, depending on the polarisation, it reflects 53% across c and 56% along c, a contrast of 3 points.", "Between 0.5 and 5 eV, a small sphere of it in water absorbs with its most prominent peak at 3.12 eV, where its cross-section for each volume is 27 μm² per μm³ and ε is −1.6 + 9.8i for the polarisation that absorbs most. By 5 eV that cross-section has risen further, to 39. The sphere's plasmon needs ε₁ near −3.5 and a small ε₂.", "From 2.41 eV to 3.23 eV, ε₁ is negative for one polarisation and positive for another, and that is the widest of several such stretches. But to count as hyperbolic it has to be larger in size than ε₂ in both, and no such range is 0.05 eV wide. Within that stretch it comes nearest at 2.95 eV, where ε is 2.4 + 8.9i across c and −3.3 + 12i along c."]}, "run_times": {"this_property": ["r²SCAN single point with independent-particle optics (16 atoms, 288 k-points, 221 bands, k·p interpolation between the k-points): 2.9 min on 4 vCPUs (Intel Xeon)."]}}